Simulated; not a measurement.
{"material": "amorphous Nd₀.₇Al₀.₃O₁.₅ on GaN", "family": "amorphous insulators on GaN and silicon carbide", "design": {"channel": "GaN", "host": "Nd", "guest": "Al", "share": 0.3, "nitrogen": 0}, "what": "one periodic stack of amorphous Nd₀.₇Al₀.₃O₁.₅ and GaN(0001), with two interfaces", "formula": "Al12Ga120Nd28H18N120O69", "method": "Quenched from the melt with the learned potential PET-MAD, and partly relaxed in r²SCAN (our DFT code) with the channel's inner planes held. The barriers use this stack's line-up, HSE06 edges for the channel, and dielectric-dependent PBE0 edges for the vibrating glass. The channel is two mirrored halves, whose backs are capped with hydrogen and face each other across a gap.", "check_against_measurements": {"summary": "Barriers for holes were compared with 18 photoemission values from three groups, mostly of simple oxides on GaN. A change of insulator within one group's values was 0.63 eV off, against 1.03 eV for predicting no change, but among the metal oxides alone it was hardly better than predicting no change. Barriers for electrons failed the same check (1.6 eV off, no better than no change), and oxynitrides, the interface's own dipole and the other properties are unchecked.", "properties": {"barrier for holes": {"bar": "missed, with an error in a change of 0.63 eV, where 0.5 was allowed and predicting no change gives 1.03", "least_change_taken_as_resolved": "0.65 eV"}}, "failed": {"barrier for electrons": "an error in a change of 1.63 eV, against a bar of 0.50 and 1.60 for predicting no change"}}, "known_limit": "Against 12 measured cases on GaN and SiC, ten of this method's conduction edges were within about 0.8 eV, as often high as low. MgO's was about 3 eV too low, and that of an oxide of Al and Ti 1.5 eV too high. So a change in the barrier for electrons between insulators was no better than predicting none. Where our DFT code holds a lanthanide's 4f shell in the core, it uses pslibrary's PAW files with an added f projector. That projector was set by agreement with VASP, so a repeat in VASP isn't wholly independent.", "caveats": ["The learned potential treated Nd as La. DFT has Nd with its 4f shell in the core, so the edges leave out any 4f levels.", "By our own rule, a cell is partly crystallised if its cations' strongest Bragg peak is over half a perfect crystal's. Glassy ones have 0.15 to 0.4 of it, and some lie between.", "The hybrid's gaps of these glasses can miss those of real films by about 2 eV either way. Silica's is 9.9 eV against a measured 8.9 (Afanas'ev and Stesmans, 2000), and MgO's barriers on GaN are 2.3 eV for holes and 0.1 for electrons, against a measured 1.2 and 2.8 (Supardan and colleagues, 2019)."], "quench_ps": 13.8, "partly_crystallised": false, "strongest_bragg_peak_of_the_cations": 0.235, "barriers_ev": {"electrons": 1.905, "holes": 0.659}, "r2scan_gap_at_one_k_point_ev": 2.06, "largest_force_left_ev_angstrom": 0.06, "structure_from_learned_potential": {"lattice_angstrom": [[9.567, 5.524, 0.0], [-9.567, 5.524, 0.0], [0.0, 0.0, 46.236]], "sites_fractional": [["Ga", 0.0047, 0.5032, 0.6067], ["Ga", 0.1748, 0.8357, 0.6085], ["Ga", 0.9999, 0.0094, 0.6064], ["Ga", 0.1649, 0.3364, 0.6054], ["Ga", 0.3337, 0.6686, 0.6078], ["Ga", 0.3318, 0.1603, 0.6048], ["Ga", 0.4954, 0.495, 0.6064], ["Ga", 0.6642, 0.8283, 0.6092], ["Ga", 0.5041, 0.9995, 0.6054], ["Ga", 0.6711, 0.3359, 0.6046], ["Ga", 0.8349, 0.6678, 0.6055], ["Ga", 0.8277, 0.1655, 0.6057], ["N", 0.1675, 0.6686, 0.5929], ["N", 0.3363, 0.9962, 0.5921], ["N", 0.1689, 0.1703, 0.5922], ["N", 0.3323, 0.5024, 0.5929], ["N", 0.5019, 0.8323, 0.5933], ["N", 0.5002, 0.3296, 0.5928], ["N", 0.6654, 0.6636, 0.5934], ["N", 0.8278, 0.9972, 0.5932], ["N", 0.6655, 0.167, 0.5917], ["N", 0.8382, 0.5034, 0.5922], ["N", 0.0054, 0.8398, 0.5955], ["N", 0.9958, 0.3337, 0.5928], ["Ga", 0.1671, 0.6672, 0.5508], ["Ga", 0.3336, 0.9988, 0.5502], ["Ga", 0.1668, 0.1672, 0.5502], ["Ga", 0.3333, 0.5008, 0.5506], ["Ga", 0.5005, 0.8328, 0.551], ["Ga", 0.5001, 0.333, 0.5504], ["Ga", 0.6663, 0.6667, 0.5509], ["Ga", 0.8318, 0.9989, 0.5508], ["Ga", 0.6664, 0.1664, 0.5498], ["Ga", 0.8346, 0.5007, 0.5501], ["Ga", 0.0017, 0.8347, 0.5514], ["Ga", 0.9992, 0.3336, 0.5504], ["N", 0.0, 0.5, 0.5368], ["N", 0.1667, 0.8333, 0.5368], ["N", 0.0, 0.0, 0.5368], ["N", 0.1667, 0.3333, 0.5368], ["N", 0.3333, 0.6667, 0.5368], ["N", 0.3333, 0.1667, 0.5368], ["N", 0.5, 0.5, 0.5368], ["N", 0.6667, 0.8333, 0.5368], ["N", 0.5, 0.0, 0.5368], ["N", 0.6667, 0.3333, 0.5368], ["N", 0.8333, 0.6667, 0.5368], ["N", 0.8333, 0.1667, 0.5368], ["Ga", 0.0, 0.5, 0.4945], ["Ga", 0.1667, 0.8333, 0.4945], ["Ga", 0.0, 0.0, 0.4945], ["Ga", 0.1667, 0.3333, 0.4945], ["Ga", 0.3333, 0.6667, 0.4945], ["Ga", 0.3333, 0.1667, 0.4945], ["Ga", 0.5, 0.5, 0.4945], ["Ga", 0.6667, 0.8333, 0.4945], ["Ga", 0.5, 0.0, 0.4945], ["Ga", 0.6667, 0.3333, 0.4945], ["Ga", 0.8333, 0.6667, 0.4945], ["Ga", 0.8333, 0.1667, 0.4945], ["N", 0.1667, 0.6667, 0.4806], ["N", 0.3333, 1.0, 0.4806], ["N", 0.1667, 0.1667, 0.4806], ["N", 0.3333, 0.5, 0.4806], ["N", 0.5, 0.8333, 0.4806], ["N", 0.5, 0.3333, 0.4806], ["N", 0.6667, 0.6667, 0.4806], ["N", 0.8333, 1.0, 0.4806], ["N", 0.6667, 0.1667, 0.4806], ["N", 0.8333, 0.5, 0.4806], ["N", 0.0, 0.8333, 0.4806], ["N", 1.0, 0.3333, 0.4806], ["Ga", 0.1667, 0.6667, 0.4383], ["Ga", 0.3333, 1.0, 0.4383], ["Ga", 0.1667, 0.1667, 0.4383], ["Ga", 0.3333, 0.5, 0.4383], ["Ga", 0.5, 0.8333, 0.4383], ["Ga", 0.5, 0.3333, 0.4383], ["Ga", 0.6667, 0.6667, 0.4383], ["Ga", 0.8333, 1.0, 0.4383], ["Ga", 0.6667, 0.1667, 0.4383], ["Ga", 0.8333, 0.5, 0.4383], ["Ga", 0.0, 0.8333, 0.4383], ["Ga", 1.0, 0.3333, 0.4383], ["N", 0.0, 0.5, 0.4245], ["N", 0.1667, 0.8333, 0.4245], ["N", 0.0, 0.0, 0.4245], ["N", 0.1667, 0.3333, 0.4245], ["N", 0.3333, 0.6667, 0.4245], ["N", 0.3333, 0.1667, 0.4245], ["N", 0.5, 0.5, 0.4245], ["N", 0.6667, 0.8333, 0.4245], ["N", 0.5, 0.0, 0.4245], ["N", 0.6667, 0.3333, 0.4245], ["N", 0.8333, 0.6667, 0.4245], ["N", 0.8333, 0.1667, 0.4245], ["Ga", 0.0, 0.5, 0.3821], ["Ga", 0.1667, 0.8333, 0.3821], ["Ga", 0.0, 0.0, 0.3821], ["Ga", 0.1667, 0.3333, 0.3821], ["Ga", 0.3333, 0.6667, 0.3821], ["Ga", 0.3333, 0.1667, 0.3821], ["Ga", 0.5, 0.5, 0.3821], ["Ga", 0.6667, 0.8333, 0.3821], ["Ga", 0.5, 0.0, 0.3821], ["Ga", 0.6667, 0.3333, 0.3821], ["Ga", 0.8333, 0.6667, 0.3821], ["Ga", 0.8333, 0.1667, 0.3821], ["N", 0.1667, 0.6667, 0.3683], ["N", 0.3333, 1.0, 0.3683], ["N", 0.1667, 0.1667, 0.3683], ["N", 0.3333, 0.5, 0.3683], ["N", 0.5, 0.8333, 0.3683], ["N", 0.5, 0.3333, 0.3683], ["N", 0.6667, 0.6667, 0.3683], ["N", 0.8333, 1.0, 0.3683], ["N", 0.6667, 0.1667, 0.3683], ["N", 0.8333, 0.5, 0.3683], ["N", 0.0, 0.8333, 0.3683], ["N", 1.0, 0.3333, 0.3683], ["H", 0.3333, 1.0, 0.3462], ["H", 0.1667, 0.1667, 0.3462], ["H", 0.3333, 0.5, 0.3462], ["H", 0.5, 0.8333, 0.3462], ["H", 0.6667, 0.6667, 0.3462], ["H", 0.6667, 0.1667, 0.3462], ["H", 0.8333, 0.5, 0.3462], ["H", 0.0, 0.8333, 0.3462], ["H", 1.0, 0.3333, 0.3462], ["Ga", 0.0087, 0.5058, 0.9996], ["Ga", 0.1677, 0.8335, 0.0019], ["Ga", 0.0032, 0.0, 0.0119], ["Ga", 0.1678, 0.3355, 0.9975], ["Ga", 0.3437, 0.6659, 0.9978], ["Ga", 0.3371, 0.1721, 0.0005], ["Ga", 0.5104, 0.502, 0.9993], ["Ga", 0.6837, 0.8352, 0.9991], ["Ga", 0.4957, 0.9996, 0.9981], ["Ga", 0.6696, 0.3298, 0.9949], ["Ga", 0.8316, 0.6632, 0.0086], ["Ga", 0.8355, 0.1674, 0.0011], ["N", 0.1768, 0.6708, 0.0137], ["N", 0.3334, 0.0023, 0.0145], ["N", 0.1695, 0.1698, 0.0146], ["N", 0.3384, 0.4974, 0.0127], ["N", 0.5113, 0.8376, 0.0113], ["N", 0.5076, 0.3336, 0.013], ["N", 0.6687, 0.6678, 0.0159], ["N", 0.8373, 0.0026, 0.0163], ["N", 0.6652, 0.1642, 0.0126], ["N", 0.835, 0.4973, 0.013], ["N", 0.9995, 0.83, 0.0162], ["N", 0.0035, 0.3367, 0.0137], ["Ga", 0.1687, 0.6666, 0.056], ["Ga", 0.3346, 0.001, 0.0563], ["Ga", 0.171, 0.1714, 0.0574], ["Ga", 0.334, 0.5, 0.0552], ["Ga", 0.501, 0.8341, 0.0548], ["Ga", 0.5024, 0.3341, 0.0554], ["Ga", 0.6644, 0.6666, 0.0578], ["Ga", 0.8304, 0.0002, 0.0581], ["Ga", 0.6653, 0.1663, 0.0552], ["Ga", 0.8329, 0.4959, 0.0564], ["Ga", 0.0012, 0.8317, 0.0592], ["Ga", 0.0012, 0.3338, 0.0558], ["N", 0.0, 0.5, 0.07], ["N", 0.1667, 0.8333, 0.07], ["N", 0.0, 0.0, 0.07], ["N", 0.1667, 0.3333, 0.07], ["N", 0.3333, 0.6667, 0.07], ["N", 0.3333, 0.1667, 0.07], ["N", 0.5, 0.5, 0.07], ["N", 0.6667, 0.8333, 0.07], ["N", 0.5, 0.0, 0.07], ["N", 0.6667, 0.3333, 0.07], ["N", 0.8333, 0.6667, 0.07], ["N", 0.8333, 0.1667, 0.07], ["Ga", 0.0, 0.5, 0.1123], ["Ga", 0.1667, 0.8333, 0.1123], ["Ga", 0.0, 0.0, 0.1123], ["Ga", 0.1667, 0.3333, 0.1123], ["Ga", 0.3333, 0.6667, 0.1123], ["Ga", 0.3333, 0.1667, 0.1123], ["Ga", 0.5, 0.5, 0.1123], ["Ga", 0.6667, 0.8333, 0.1123], ["Ga", 0.5, 0.0, 0.1123], ["Ga", 0.6667, 0.3333, 0.1123], ["Ga", 0.8333, 0.6667, 0.1123], ["Ga", 0.8333, 0.1667, 0.1123], ["N", 0.1667, 0.6667, 0.1262], ["N", 0.3333, 1.0, 0.1262], ["N", 0.1667, 0.1667, 0.1262], ["N", 0.3333, 0.5, 0.1262], ["N", 0.5, 0.8333, 0.1262], ["N", 0.5, 0.3333, 0.1262], ["N", 0.6667, 0.6667, 0.1262], ["N", 0.8333, 1.0, 0.1262], ["N", 0.6667, 0.1667, 0.1262], ["N", 0.8333, 0.5, 0.1262], ["N", 0.0, 0.8333, 0.1262], ["N", 1.0, 0.3333, 0.1262], ["Ga", 0.1667, 0.6667, 0.1685], ["Ga", 0.3333, 1.0, 0.1685], ["Ga", 0.1667, 0.1667, 0.1685], ["Ga", 0.3333, 0.5, 0.1685], ["Ga", 0.5, 0.8333, 0.1685], ["Ga", 0.5, 0.3333, 0.1685], ["Ga", 0.6667, 0.6667, 0.1685], ["Ga", 0.8333, 1.0, 0.1685], ["Ga", 0.6667, 0.1667, 0.1685], ["Ga", 0.8333, 0.5, 0.1685], ["Ga", 0.0, 0.8333, 0.1685], ["Ga", 1.0, 0.3333, 0.1685], ["N", 0.0, 0.5, 0.1824], ["N", 0.1667, 0.8333, 0.1824], ["N", 0.0, 0.0, 0.1824], ["N", 0.1667, 0.3333, 0.1824], ["N", 0.3333, 0.6667, 0.1824], ["N", 0.3333, 0.1667, 0.1824], ["N", 0.5, 0.5, 0.1824], ["N", 0.6667, 0.8333, 0.1824], ["N", 0.5, 0.0, 0.1824], ["N", 0.6667, 0.3333, 0.1824], ["N", 0.8333, 0.6667, 0.1824], ["N", 0.8333, 0.1667, 0.1824], ["Ga", 0.0, 0.5, 0.2247], ["Ga", 0.1667, 0.8333, 0.2247], ["Ga", 0.0, 0.0, 0.2247], ["Ga", 0.1667, 0.3333, 0.2247], ["Ga", 0.3333, 0.6667, 0.2247], ["Ga", 0.3333, 0.1667, 0.2247], ["Ga", 0.5, 0.5, 0.2247], ["Ga", 0.6667, 0.8333, 0.2247], ["Ga", 0.5, 0.0, 0.2247], ["Ga", 0.6667, 0.3333, 0.2247], ["Ga", 0.8333, 0.6667, 0.2247], ["Ga", 0.8333, 0.1667, 0.2247], ["N", 0.1667, 0.6667, 0.2385], ["N", 0.3333, 1.0, 0.2385], ["N", 0.1667, 0.1667, 0.2385], ["N", 0.3333, 0.5, 0.2385], ["N", 0.5, 0.8333, 0.2385], ["N", 0.5, 0.3333, 0.2385], ["N", 0.6667, 0.6667, 0.2385], ["N", 0.8333, 1.0, 0.2385], ["N", 0.6667, 0.1667, 0.2385], ["N", 0.8333, 0.5, 0.2385], ["N", 0.0, 0.8333, 0.2385], ["N", 1.0, 0.3333, 0.2385], ["H", 0.3333, 1.0, 0.2606], ["H", 0.1667, 0.1667, 0.2606], ["H", 0.3333, 0.5, 0.2606], ["H", 0.5, 0.8333, 0.2606], ["H", 0.6667, 0.6667, 0.2606], ["H", 0.6667, 0.1667, 0.2606], ["H", 0.8333, 0.5, 0.2606], ["H", 0.0, 0.8333, 0.2606], ["H", 1.0, 0.3333, 0.2606], ["O", 0.378, 0.9396, 0.6974], ["O", 0.4515, 0.4147, 0.7068], ["Nd", 0.4865, 0.813, 0.682], ["O", 0.8089, 0.8901, 0.8496], ["Nd", 0.0236, 0.3667, 0.7977], ["O", 0.8294, 0.7274, 0.8059], ["O", 0.4396, 0.9841, 0.9583], ["O", 0.1329, 0.3224, 0.6446], ["O", 0.0563, 0.6988, 0.697], ["O", 0.9138, 0.8839, 0.9125], ["O", 0.1434, 0.7939, 0.8387], ["Nd", 0.2904, 0.2792, 0.6715], ["O", 0.7366, 0.1945, 0.7008], ["O", 0.3195, 0.1653, 0.9606], ["Nd", 0.4233, 0.6562, 0.8645], ["Nd", 0.6785, 0.452, 0.7914], ["O", 0.1799, 0.0571, 0.7021], ["Nd", 0.9943, 0.5544, 0.8632], ["O", 0.4692, 0.4588, 0.6451], ["Nd", 0.3889, 0.0013, 0.8298], ["O", 0.4132, 0.9423, 0.7795], ["O", 0.0181, 0.6924, 0.9028], ["Al", 0.4433, 0.5217, 0.7339], ["O", 0.5592, 0.1341, 0.8629], ["O", 0.5569, 0.5259, 0.7614], ["O", 0.5227, 0.0225, 0.6464], ["Al", 0.9751, 0.1848, 0.6592], ["O", 0.6603, 0.8617, 0.7753], ["O", 0.9959, 0.2022, 0.9024], ["Al", 0.286, 0.0015, 0.949], ["O", 0.8738, 0.6091, 0.7519], ["Al", 0.7472, 0.712, 0.8407], ["Nd", 0.5432, 0.1569, 0.9157], ["Al", 0.3746, 0.0278, 0.6646], ["O", 0.2687, 0.5232, 0.8165], ["O", 0.8096, 0.6322, 0.8657], ["Nd", 0.1418, 0.1694, 0.7432], ["Nd", 0.7653, 0.657, 0.9231], ["O", 0.3977, 0.7867, 0.8994], ["Nd", 0.0374, 0.7257, 0.7924], ["O", 0.7545, 0.8401, 0.9624], ["Nd", 0.8978, 0.3356, 0.9319], ["O", 0.8301, 0.792, 0.703], ["O", 0.5683, 0.6573, 0.9068], ["Nd", 0.3002, 0.3198, 0.827], ["O", 0.5628, 0.5211, 0.9613], ["O", 0.5689, 0.5768, 0.8379], ["O", 0.5109, 0.1978, 0.6782], ["Al", 0.6676, 0.1866, 0.6645], ["O", 0.6404, 0.7939, 0.6485], ["O", 0.6938, 0.3152, 0.9561], ["O", 0.2552, 0.638, 0.6984], ["Nd", 0.6215, 0.3906, 0.8629], ["Nd", 0.6797, 0.0777, 0.7727], ["Al", 0.1799, 0.5561, 0.7308], ["O", 0.2768, 0.9964, 0.9113], ["O", 0.4875, 0.2781, 0.8204], ["Nd", 0.7797, 0.1234, 0.8642], ["O", 0.8025, 0.3546, 0.8854], ["O", 0.1615, 0.3121, 0.9584], ["O", 0.4605, 0.8356, 0.8312], ["Nd", 0.5652, 0.2873, 0.7231], ["O", 0.0219, 0.5267, 0.9607], ["O", 0.3536, 0.1595, 0.7484], ["Nd", 0.0181, 0.8808, 0.6739], ["O", 0.288, 0.391, 0.877], ["Nd", 0.3804, 0.4217, 0.9306], ["O", 0.987, 0.0404, 0.6458], ["Nd", 0.413, 0.7203, 0.7881], ["O", 0.2953, 0.1081, 0.6434], ["O", 0.9092, 0.1866, 0.7511], ["O", 0.8369, 0.6483, 0.6457], ["Nd", 0.9507, 0.0036, 0.8099], ["Al", 0.113, 0.3484, 0.8815], ["Nd", 0.1987, 0.7002, 0.9297], ["O", 0.1535, 0.0749, 0.8393], ["O", 0.9923, 0.4454, 0.7245], ["Al", 0.9269, 0.5677, 0.7195], ["O", 0.3664, 0.6661, 0.9587], ["Al", 0.8494, 0.5049, 0.6593], ["O", 0.2055, 0.8425, 0.6497], ["Nd", 0.9844, 0.0688, 0.9421], ["O", 0.7238, 0.346, 0.6436], ["O", 0.824, 0.1402, 0.8118], ["Nd", 0.6411, 0.6127, 0.6767], ["Nd", 0.5713, 0.8458, 0.9331], ["O", 0.911, 0.5019, 0.8125], ["O", 0.7836, 0.488, 0.695], ["O", 0.529, 0.3601, 0.9057], ["Nd", 0.7692, 0.7653, 0.7501], ["O", 0.1879, 0.6664, 0.7599], ["O", 0.0158, 0.5356, 0.6483], ["Nd", 0.0737, 0.905, 0.8784], ["O", 0.6875, 0.2893, 0.7643], ["O", 0.039, 0.9352, 0.7656], ["Al", 0.9036, 0.2574, 0.7173], ["O", 0.6914, 0.068, 0.9106], ["O", 0.8479, 0.1452, 0.9625], ["Al", 0.1693, 0.6724, 0.6683], ["O", 0.2675, 0.4665, 0.7432], ["O", 0.1215, 0.496, 0.8988], ["O", 0.54, 0.6891, 0.7177], ["O", 0.8159, 0.1669, 0.6467], ["O", 0.0121, 0.2144, 0.6962], ["O", 0.1424, 0.8552, 0.9634], ["Nd", 0.2598, 0.9287, 0.7381], ["O", 0.0204, 0.3278, 0.8491], ["O", 0.1267, 0.2281, 0.7918], ["O", 0.3181, 0.6827, 0.6468]]}, "structure_after_r2scan": {"lattice_angstrom": [[9.567, 5.524, 0.0], [-9.567, 5.524, 0.0], [0.0, 0.0, 46.236]], "sites_fractional": [["Ga", 0.0008, 0.5032, 0.6073], ["Ga", 0.17, 0.8353, 0.609], ["Ga", 0.9963, 0.0085, 0.6074], ["Ga", 0.1623, 0.3355, 0.6067], ["Ga", 0.3293, 0.6684, 0.608], ["Ga", 0.3291, 0.16, 0.6051], ["Ga", 0.4926, 0.4938, 0.6073], ["Ga", 0.6596, 0.8266, 0.6101], ["Ga", 0.5013, 0.9997, 0.6064], ["Ga", 0.6676, 0.335, 0.6052], ["Ga", 0.8307, 0.6673, 0.6061], ["Ga", 0.8253, 0.1656, 0.607], ["N", 0.1632, 0.6684, 0.5929], ["N", 0.3335, 0.9955, 0.5924], ["N", 0.1654, 0.1693, 0.5926], ["N", 0.3293, 0.5016, 0.5934], ["N", 0.4987, 0.8324, 0.5937], ["N", 0.4977, 0.3291, 0.5928], ["N", 0.662, 0.663, 0.5936], ["N", 0.8246, 0.997, 0.5938], ["N", 0.6635, 0.1667, 0.5922], ["N", 0.8346, 0.5029, 0.5925], ["N", 0.0013, 0.8392, 0.5955], ["N", 0.994, 0.3337, 0.5934], ["Ga", 0.1664, 0.6672, 0.5511], ["Ga", 0.3334, 0.9987, 0.5506], ["Ga", 0.1663, 0.1672, 0.5506], ["Ga", 0.3328, 0.5006, 0.5512], ["Ga", 0.5002, 0.833, 0.5514], ["Ga", 0.4998, 0.3331, 0.5507], ["Ga", 0.6657, 0.6666, 0.5513], ["Ga", 0.8313, 0.9989, 0.5514], ["Ga", 0.6663, 0.1663, 0.5503], ["Ga", 0.8343, 0.5007, 0.5505], ["Ga", 0.0011, 0.8347, 0.5518], ["Ga", 0.9991, 0.3336, 0.551], ["N", 0.0, 0.5, 0.5368], ["N", 0.1667, 0.8333, 0.5368], ["N", 0.0, 0.0, 0.5368], ["N", 0.1667, 0.3333, 0.5368], ["N", 0.3333, 0.6667, 0.5368], ["N", 0.3333, 0.1667, 0.5368], ["N", 0.5, 0.5, 0.5368], ["N", 0.6667, 0.8333, 0.5368], ["N", 0.5, 0.0, 0.5368], ["N", 0.6667, 0.3333, 0.5368], ["N", 0.8333, 0.6667, 0.5368], ["N", 0.8333, 0.1667, 0.5368], ["Ga", 0.0, 0.5, 0.4945], ["Ga", 0.1667, 0.8333, 0.4945], ["Ga", 0.0, 0.0, 0.4945], ["Ga", 0.1667, 0.3333, 0.4945], ["Ga", 0.3333, 0.6667, 0.4945], ["Ga", 0.3333, 0.1667, 0.4945], ["Ga", 0.5, 0.5, 0.4945], ["Ga", 0.6667, 0.8333, 0.4945], ["Ga", 0.5, 0.0, 0.4945], ["Ga", 0.6667, 0.3333, 0.4945], ["Ga", 0.8333, 0.6667, 0.4945], ["Ga", 0.8333, 0.1667, 0.4945], ["N", 0.1667, 0.6667, 0.4806], ["N", 0.3333, 1.0, 0.4806], ["N", 0.1667, 0.1667, 0.4806], ["N", 0.3333, 0.5, 0.4806], ["N", 0.5, 0.8333, 0.4806], ["N", 0.5, 0.3333, 0.4806], ["N", 0.6667, 0.6667, 0.4806], ["N", 0.8333, 1.0, 0.4806], ["N", 0.6667, 0.1667, 0.4806], ["N", 0.8333, 0.5, 0.4806], ["N", 0.0, 0.8333, 0.4806], ["N", 1.0, 0.3333, 0.4806], ["Ga", 0.1667, 0.6667, 0.4383], ["Ga", 0.3333, 1.0, 0.4383], ["Ga", 0.1667, 0.1667, 0.4383], ["Ga", 0.3333, 0.5, 0.4383], ["Ga", 0.5, 0.8333, 0.4383], ["Ga", 0.5, 0.3333, 0.4383], ["Ga", 0.6667, 0.6667, 0.4383], ["Ga", 0.8333, 1.0, 0.4383], ["Ga", 0.6667, 0.1667, 0.4383], ["Ga", 0.8333, 0.5, 0.4383], ["Ga", 0.0, 0.8333, 0.4383], ["Ga", 1.0, 0.3333, 0.4383], ["N", 0.0, 0.5, 0.4245], ["N", 0.1667, 0.8333, 0.4245], ["N", 0.0, 0.0, 0.4245], ["N", 0.1667, 0.3333, 0.4245], ["N", 0.3333, 0.6667, 0.4245], ["N", 0.3333, 0.1667, 0.4245], ["N", 0.5, 0.5, 0.4245], ["N", 0.6667, 0.8333, 0.4245], ["N", 0.5, 0.0, 0.4245], ["N", 0.6667, 0.3333, 0.4245], ["N", 0.8333, 0.6667, 0.4245], ["N", 0.8333, 0.1667, 0.4245], ["Ga", 0.0, 0.5, 0.3821], ["Ga", 0.1667, 0.8333, 0.3821], ["Ga", 0.0, 0.0, 0.3821], ["Ga", 0.1667, 0.3333, 0.3821], ["Ga", 0.3333, 0.6667, 0.3821], ["Ga", 0.3333, 0.1667, 0.3821], ["Ga", 0.5, 0.5, 0.3821], ["Ga", 0.6667, 0.8333, 0.3821], ["Ga", 0.5, 0.0, 0.3821], ["Ga", 0.6667, 0.3333, 0.3821], ["Ga", 0.8333, 0.6667, 0.3821], ["Ga", 0.8333, 0.1667, 0.3821], ["N", 0.1667, 0.6667, 0.3683], ["N", 0.3333, 1.0, 0.3683], ["N", 0.1667, 0.1667, 0.3683], ["N", 0.3333, 0.5, 0.3683], ["N", 0.5, 0.8333, 0.3683], ["N", 0.5, 0.3333, 0.3683], ["N", 0.6667, 0.6667, 0.3683], ["N", 0.8333, 1.0, 0.3683], ["N", 0.6667, 0.1667, 0.3683], ["N", 0.8333, 0.5, 0.3683], ["N", 0.0, 0.8333, 0.3683], ["N", 1.0, 0.3333, 0.3683], ["H", 0.3333, 1.0, 0.3462], ["H", 0.1667, 0.1667, 0.3462], ["H", 0.3333, 0.5, 0.3462], ["H", 0.5, 0.8333, 0.3462], ["H", 0.6667, 0.6667, 0.3462], ["H", 0.6667, 0.1667, 0.3462], ["H", 0.8333, 0.5, 0.3462], ["H", 0.0, 0.8333, 0.3462], ["H", 1.0, 0.3333, 0.3462], ["Ga", 0.0059, 0.5033, 0.9991], ["Ga", 0.1668, 0.8305, 0.0021], ["Ga", 0.0021, 0.0003, 0.0099], ["Ga", 0.167, 0.3337, 0.9961], ["Ga", 0.3393, 0.6654, 0.997], ["Ga", 0.336, 0.1706, 0.9998], ["Ga", 0.5078, 0.5025, 0.9973], ["Ga", 0.6812, 0.8366, 0.997], ["Ga", 0.4962, 0.9991, 0.9976], ["Ga", 0.6644, 0.3285, 0.9944], ["Ga", 0.8302, 0.6621, 0.0071], ["Ga", 0.8338, 0.17, 0.0007], ["N", 0.1734, 0.6677, 0.0139], ["N", 0.333, 0.0007, 0.0144], ["N", 0.1688, 0.169, 0.0143], ["N", 0.3365, 0.4974, 0.012], ["N", 0.509, 0.8362, 0.011], ["N", 0.5049, 0.3349, 0.0126], ["N", 0.6682, 0.6693, 0.0147], ["N", 0.836, 0.0028, 0.0151], ["N", 0.6631, 0.1649, 0.0127], ["N", 0.8323, 0.4957, 0.0128], ["N", 0.9984, 0.83, 0.0156], ["N", 0.0042, 0.3362, 0.0135], ["Ga", 0.1683, 0.6659, 0.0558], ["Ga", 0.3348, 0.001, 0.056], ["Ga", 0.1703, 0.1709, 0.0568], ["Ga", 0.3336, 0.4997, 0.0545], ["Ga", 0.5008, 0.834, 0.0543], ["Ga", 0.5021, 0.3344, 0.0548], ["Ga", 0.6642, 0.6669, 0.0567], ["Ga", 0.8304, 0.0002, 0.0572], ["Ga", 0.6648, 0.1664, 0.0549], ["Ga", 0.8325, 0.496, 0.0559], ["Ga", 0.0009, 0.832, 0.0584], ["Ga", 0.0017, 0.3339, 0.0554], ["N", 0.0, 0.5, 0.07], ["N", 0.1667, 0.8333, 0.07], ["N", 0.0, 0.0, 0.07], ["N", 0.1667, 0.3333, 0.07], ["N", 0.3333, 0.6667, 0.07], ["N", 0.3333, 0.1667, 0.07], ["N", 0.5, 0.5, 0.07], ["N", 0.6667, 0.8333, 0.07], ["N", 0.5, 0.0, 0.07], ["N", 0.6667, 0.3333, 0.07], ["N", 0.8333, 0.6667, 0.07], ["N", 0.8333, 0.1667, 0.07], ["Ga", 0.0, 0.5, 0.1123], ["Ga", 0.1667, 0.8333, 0.1123], ["Ga", 0.0, 0.0, 0.1123], ["Ga", 0.1667, 0.3333, 0.1123], ["Ga", 0.3333, 0.6667, 0.1123], ["Ga", 0.3333, 0.1667, 0.1123], ["Ga", 0.5, 0.5, 0.1123], ["Ga", 0.6667, 0.8333, 0.1123], ["Ga", 0.5, 0.0, 0.1123], ["Ga", 0.6667, 0.3333, 0.1123], ["Ga", 0.8333, 0.6667, 0.1123], ["Ga", 0.8333, 0.1667, 0.1123], ["N", 0.1667, 0.6667, 0.1262], ["N", 0.3333, 1.0, 0.1262], ["N", 0.1667, 0.1667, 0.1262], ["N", 0.3333, 0.5, 0.1262], ["N", 0.5, 0.8333, 0.1262], ["N", 0.5, 0.3333, 0.1262], ["N", 0.6667, 0.6667, 0.1262], ["N", 0.8333, 1.0, 0.1262], ["N", 0.6667, 0.1667, 0.1262], ["N", 0.8333, 0.5, 0.1262], ["N", 0.0, 0.8333, 0.1262], ["N", 1.0, 0.3333, 0.1262], ["Ga", 0.1667, 0.6667, 0.1685], ["Ga", 0.3333, 1.0, 0.1685], ["Ga", 0.1667, 0.1667, 0.1685], ["Ga", 0.3333, 0.5, 0.1685], ["Ga", 0.5, 0.8333, 0.1685], ["Ga", 0.5, 0.3333, 0.1685], ["Ga", 0.6667, 0.6667, 0.1685], ["Ga", 0.8333, 1.0, 0.1685], ["Ga", 0.6667, 0.1667, 0.1685], ["Ga", 0.8333, 0.5, 0.1685], ["Ga", 0.0, 0.8333, 0.1685], ["Ga", 1.0, 0.3333, 0.1685], ["N", 0.0, 0.5, 0.1824], ["N", 0.1667, 0.8333, 0.1824], ["N", 0.0, 0.0, 0.1824], ["N", 0.1667, 0.3333, 0.1824], ["N", 0.3333, 0.6667, 0.1824], ["N", 0.3333, 0.1667, 0.1824], ["N", 0.5, 0.5, 0.1824], ["N", 0.6667, 0.8333, 0.1824], ["N", 0.5, 0.0, 0.1824], ["N", 0.6667, 0.3333, 0.1824], ["N", 0.8333, 0.6667, 0.1824], ["N", 0.8333, 0.1667, 0.1824], ["Ga", 0.0, 0.5, 0.2247], ["Ga", 0.1667, 0.8333, 0.2247], ["Ga", 0.0, 0.0, 0.2247], ["Ga", 0.1667, 0.3333, 0.2247], ["Ga", 0.3333, 0.6667, 0.2247], ["Ga", 0.3333, 0.1667, 0.2247], ["Ga", 0.5, 0.5, 0.2247], ["Ga", 0.6667, 0.8333, 0.2247], ["Ga", 0.5, 0.0, 0.2247], ["Ga", 0.6667, 0.3333, 0.2247], ["Ga", 0.8333, 0.6667, 0.2247], ["Ga", 0.8333, 0.1667, 0.2247], ["N", 0.1667, 0.6667, 0.2385], ["N", 0.3333, 1.0, 0.2385], ["N", 0.1667, 0.1667, 0.2385], ["N", 0.3333, 0.5, 0.2385], ["N", 0.5, 0.8333, 0.2385], ["N", 0.5, 0.3333, 0.2385], ["N", 0.6667, 0.6667, 0.2385], ["N", 0.8333, 1.0, 0.2385], ["N", 0.6667, 0.1667, 0.2385], ["N", 0.8333, 0.5, 0.2385], ["N", 0.0, 0.8333, 0.2385], ["N", 1.0, 0.3333, 0.2385], ["H", 0.3333, 1.0, 0.2606], ["H", 0.1667, 0.1667, 0.2606], ["H", 0.3333, 0.5, 0.2606], ["H", 0.5, 0.8333, 0.2606], ["H", 0.6667, 0.6667, 0.2606], ["H", 0.6667, 0.1667, 0.2606], ["H", 0.8333, 0.5, 0.2606], ["H", 0.0, 0.8333, 0.2606], ["H", 1.0, 0.3333, 0.2606], ["O", 0.365, 0.9343, 0.6978], ["O", 0.4386, 0.4173, 0.7067], ["Nd", 0.4703, 0.8072, 0.6814], ["O", 0.7723, 0.8813, 0.8484], ["Nd", 0.0082, 0.3643, 0.7994], ["O", 0.8085, 0.7265, 0.8053], ["O", 0.4445, 0.9832, 0.958], ["O", 0.1308, 0.315, 0.6459], ["O", 0.0403, 0.6951, 0.6967], ["O", 0.9225, 0.9073, 0.9089], ["O", 0.123, 0.8034, 0.8384], ["Nd", 0.2892, 0.2747, 0.6721], ["O", 0.7313, 0.2023, 0.702], ["O", 0.3193, 0.1557, 0.9605], ["Nd", 0.4102, 0.6579, 0.8611], ["Nd", 0.664, 0.4526, 0.7914], ["O", 0.1641, 0.0528, 0.7029], ["Nd", 0.9608, 0.5562, 0.863], ["O", 0.4658, 0.4549, 0.6457], ["Nd", 0.3733, 0.005, 0.8277], ["O", 0.4008, 0.9549, 0.7793], ["O", 0.9958, 0.6986, 0.9029], ["Al", 0.4361, 0.5298, 0.7333], ["O", 0.5451, 0.1344, 0.8613], ["O", 0.5574, 0.5282, 0.7584], ["O", 0.5171, 0.0235, 0.6474], ["Al", 0.9703, 0.1818, 0.661], ["O", 0.6188, 0.8529, 0.7704], ["O", 0.9677, 0.2129, 0.9007], ["Al", 0.2864, 0.9926, 0.9499], ["O", 0.8577, 0.6098, 0.7526], ["Al", 0.7232, 0.7072, 0.8398], ["Nd", 0.5301, 0.1553, 0.9153], ["Al", 0.3682, 0.0275, 0.6658], ["O", 0.2514, 0.5248, 0.8166], ["O", 0.78, 0.6227, 0.8654], ["Nd", 0.1188, 0.1596, 0.7447], ["Nd", 0.771, 0.6848, 0.9173], ["O", 0.3682, 0.7639, 0.8985], ["Nd", 0.0146, 0.7229, 0.7922], ["O", 0.7456, 0.8513, 0.9594], ["Nd", 0.8746, 0.3409, 0.9307], ["O", 0.823, 0.7883, 0.7047], ["O", 0.5558, 0.6564, 0.9038], ["Nd", 0.2862, 0.3252, 0.8275], ["O", 0.5544, 0.5257, 0.9594], ["O", 0.5466, 0.5662, 0.8365], ["O", 0.5002, 0.1959, 0.6802], ["Al", 0.6598, 0.1891, 0.6664], ["O", 0.6273, 0.7881, 0.649], ["O", 0.675, 0.3124, 0.9553], ["O", 0.2441, 0.6399, 0.6982], ["Nd", 0.5927, 0.3818, 0.8624], ["Nd", 0.673, 0.0803, 0.7741], ["Al", 0.1704, 0.5685, 0.7313], ["O", 0.2797, 0.9838, 0.9122], ["O", 0.4691, 0.2801, 0.8197], ["Nd", 0.7595, 0.1293, 0.8639], ["O", 0.7694, 0.3548, 0.8867], ["O", 0.1635, 0.3047, 0.9571], ["O", 0.4369, 0.8365, 0.8303], ["Nd", 0.5519, 0.2952, 0.7245], ["O", 0.0108, 0.5206, 0.9604], ["O", 0.3363, 0.1676, 0.7478], ["Nd", 0.0062, 0.8762, 0.6755], ["O", 0.263, 0.4077, 0.8763], ["Nd", 0.3768, 0.4323, 0.9274], ["O", 0.9792, 0.0351, 0.647], ["Nd", 0.3871, 0.7285, 0.7867], ["O", 0.2945, 0.1096, 0.6435], ["O", 0.8981, 0.1947, 0.7529], ["O", 0.827, 0.6492, 0.6464], ["Nd", 0.944, 0.0052, 0.8132], ["Al", 0.0875, 0.3608, 0.8806], ["Nd", 0.178, 0.6911, 0.9283], ["O", 0.1394, 0.0864, 0.8429], ["O", 0.9837, 0.4519, 0.7257], ["Al", 0.9115, 0.5696, 0.7203], ["O", 0.3497, 0.6664, 0.9578], ["Al", 0.8391, 0.5055, 0.6603], ["O", 0.1914, 0.8417, 0.6501], ["Nd", 0.9646, 0.0846, 0.9387], ["O", 0.7145, 0.3452, 0.6444], ["O", 0.8153, 0.1334, 0.8127], ["Nd", 0.6336, 0.6143, 0.6778], ["Nd", 0.5472, 0.8359, 0.9304], ["O", 0.8923, 0.5044, 0.8123], ["O", 0.7676, 0.4874, 0.6957], ["O", 0.4728, 0.3263, 0.9021], ["Nd", 0.7523, 0.7643, 0.751], ["O", 0.1737, 0.6859, 0.7589], ["O", 0.005, 0.5351, 0.6485], ["Nd", 0.0949, 0.9204, 0.8802], ["O", 0.665, 0.284, 0.7652], ["O", 0.0161, 0.9378, 0.7672], ["Al", 0.8961, 0.2638, 0.7187], ["O", 0.6701, 0.0564, 0.9098], ["O", 0.8402, 0.1617, 0.962], ["Al", 0.1573, 0.6731, 0.6686], ["O", 0.2712, 0.4971, 0.7459], ["O", 0.0786, 0.4952, 0.899], ["O", 0.5342, 0.691, 0.7148], ["O", 0.8135, 0.1691, 0.6478], ["O", 0.0038, 0.2154, 0.6984], ["O", 0.1449, 0.8427, 0.9633], ["Nd", 0.2535, 0.9383, 0.738], ["O", 0.9895, 0.342, 0.8493], ["O", 0.1137, 0.2285, 0.7933], ["O", 0.3061, 0.6834, 0.6465]]}, "definitions": "The barrier for holes is the channel's valence edge less the insulator's, and that for electrons is the insulator's conduction edge less the channel's. By our own rule, the glass's valence edge passes over one filled level for every 20 anions, which in oxides usually puts it 0.2 to 0.7 eV under the highest, and with nitrogen can put it further. Its conduction edge passes over up to as many empty levels that are spread over fewer than ten atoms.", "run_times": ["r²SCAN and HSE06 on the channel's crystal in our DFT code (4 atoms): 11 s on 16 vCPUs (Intel Xeon).", "melt, quench and vibrations of the glass with PET-MAD, 6 runs (100 atoms): 1,075 to 3,062 s each on 4 vCPUs (AMD EPYC, Intel Xeon).", "r²SCAN relaxation of the glass in our DFT code, 6 runs (100 atoms): 158 to 390 s each on 16 vCPUs (AMD EPYC, Intel Xeon).", "levels of the glass in our DFT code, once with HSE06 and twice with dielectric-dependent PBE0, 6 runs (100 atoms): 225 to 413 s each on 16 vCPUs (AMD EPYC, Intel Xeon).", "melt and quench of the insulator on the channel with PET-MAD, 10 runs (277 atoms): 815 to 1,832 s each on 16 vCPUs (AMD EPYC, Intel Xeon).", "r²SCAN relaxation of the stack in our DFT code, 10 runs (367 atoms): 494 to 1,113 s each on 16 vCPUs (Intel Xeon)."]}